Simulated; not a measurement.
{"formula": "Sr3In(BO3)3", "space_group": "R-3", "property": "band gap", "method": {"name": "HSE06, without phonons or spin–orbit coupling, but for the values that name the coupling", "program": "dft"}, "notes": ["HSE06's band edges were sought on its k-mesh, at points where the ground state's bands lie at or near their edges, and where its own levels pointed to a narrower gap. So a place that symmetry doesn't fix is usually taken from those bands, and is only rough.", "Coordinates of k are in the reciprocal axes of the conventional cell."], "values": {"band_gap_eV": 5.63, "gap_type": "indirect", "valence_top_at": "near k = (0.41, 0.41, 0.39)", "conduction_bottom_at": "Γ", "least_direct_gap_eV": 5.77, "least_direct_gap_at": "Γ", "band_gap_with_spin_orbit_eV": 5.63}, "structure": {"cell": {"a": 12.188, "c": 9.195}, "sites": [["Sr", "18f", 0.0398, 0.4696, 0.3071], ["In", "3a", 0, 0, 0], ["In", "3b", 0, 0, 0.5], ["B", "18f", 0.0566, 0.1944, 0.2348], ["O", "18f", 0.0055, 0.2634, 0.1825], ["O", "18f", 0.0327, 0.8768, 0.1457], ["O", "18f", 0.0518, 0.1711, 0.383]], "relaxed_in": "r²SCAN", "starting_structure": "a calculated one from the Materials Cloud three-dimensional crystals database, as copied in the data set Massive Atomic Diversity"}, "ground_state": {"method": "r²SCAN", "program": "dft", "energy_above_hull_meV_per_atom": 0, "band_gap_eV": 4.51, "magnetic_order": "none"}, "notes_on_the_results": {"notes": ["Spin–orbit coupling doesn't change the gap in r²SCAN on this structure, and so is taken not to change HSE06's."], "on_the_method": {"known_error": "In our tests on crystals other than halides to which it gave 4 to 6 eV, HSE06 missed 14 measured band gaps by 0.4 eV on average, nearly always too narrow, and 28 edges of absorption by as much, either way."}}, "run_times": {"this_property": ["HSE06 single point with band energies (32 atoms, 3×3×3 k-mesh, bands at 3 k-points): 42 s on 16 vCPUs (AMD EPYC).", "r²SCAN+SOC single point with band energies (32 atoms, 3×3×3 k-mesh, with a search for the band edges over many further k-points): 18 s on 16 vCPUs (AMD EPYC).", "Together these used 16 vCPU-minutes.", "Of these, the runs added for a study of the band edges with spin–orbit coupling (methods run: r²SCAN+SOC) used 4.8 vCPU-minutes.", "A calculation may also rest on runs that weren't added for it."]}}